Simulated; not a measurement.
{"series": "Wet etching by peracetic acid, as an oxidant, with 3 further water molecules: Si–GeH₃, with GeH₃ or OSiH₃ on the centre", "what_changes": "the number of OSiH₃ groups on the centre", "about": "These values are gathered from the members' own records, and the series may have further members that aren't given here. A pair of members is compared in the methods that have both. The methods disagree on it if two put it in opposite orders, each by more than any stated margin, and it's otherwise too close to tell if one is within that margin. Signs are counted likewise. A percentage is null where the mean size is within the margin. Agreement between methods doesn't show that they're right.", "quantities": [{"quantity": "the free-energy barrier at 25 °C, in kJ/mol, as the largest rise from the separate reactants, their complex or an intermediate", "methods_and_checks": ["Each cluster is a free molecule, whose name gives the bond that breaks after a dash, or as atoms 1 and 2 of its SMILES, and one step's rate isn't a film's etch rate. The functionals' values are def2-TZVPD single points by PySCF 2.15.1, in SMD water unless another continuum is named, on B3LYP-D4's structures, which a learned potential proposed, and with B3LYP-D4's vibrations. Any CCSD(T) is Psi4 1.11's DLPNO, with MP2's correction to the basis limit and ωB97M-V's solvation. The separate reactants are the cluster alone, and the etchant with its waters, each at 1 mol/L but for water, which is pure. Every method's barrier is along the path whose top is the lowest found by ωB97M-V, though it may start from a minimum beside that path, and every method's highest free energy is on that same path, which needn't be the lowest by the other methods. These calculations missed their check against measurements. ωB97M-V's barriers are 13 kJ/mol (17%) off on average for molecules in water, and order 49 of 53 clearly different pairs rightly, but its differences are about as far off as the measured ones are large. Against films' etch rates it's 27 kJ/mol (30%) off for Si, Ge and their compounds, and 44 (54%) too low for metals' oxides. It orders only 24 of 35 clear pairs of films rightly, and wrongly makes nitride faster than silica in dilute HF, and Ge slower than Si in H₂O₂.", "In our oxidations by peroxides, ωB97M-V is on average 14 kJ/mol (about 12% of the barrier) above CCSD(T) at 100 highest saddles whose O–O is over 1.7 Å, by up to 49, but on average level with it at 292 shorter ones. So a barrier with a long O–O is probably too high, and its choice between two mechanisms with unlike O–O lengths is unreliable.", "The products' complex is the lowest oxidised form that was found, which may lie further steps beyond the last saddle."], "members": [{"member": "Si(GeH₃)₃–GeH₃", "note": "Oxidation in one step.", "ωB97M-V": 130.2, "PBE0-D3(BJ)": 118.4, "r²SCAN-D4": 89.2, "LC-ωPBE-D3(BJ)": 152.2, "ωB97M-V in C-PCM": 138.7}, {"member": "Si(OSiH₃)(GeH₃)₂–GeH₃", "note": "Oxidation in one step.", "ωB97M-V": 98.7, "PBE0-D3(BJ)": 89.9, "r²SCAN-D4": 59.5, "LC-ωPBE-D3(BJ)": 117.8, "ωB97M-V in C-PCM": 115.6}, {"member": "Si(OSiH₃)₂(GeH₃)–GeH₃", "note": "Oxidation in several steps.", "ωB97M-V": 79.4, "PBE0-D3(BJ)": 73.2, "r²SCAN-D4": 55.8, "LC-ωPBE-D3(BJ)": 94.4, "ωB97M-V in C-PCM": 95.6}, {"member": "Si(OSiH₃)₃–GeH₃", "note": "Oxidation in several steps.", "ωB97M-V": 86.4, "PBE0-D3(BJ)": 76.8, "r²SCAN-D4": 59.1, "LC-ωPBE-D3(BJ)": 100.4, "ωB97M-V in C-PCM": 100.9}], "agreement": {"margin": 4.0, "all methods": {"on_each_member's_sign": {"agree": 4, "disagree": 0}, "on_each_pair's_order": {"agree": 3, "disagree": 0, "too_close_to_tell": 3}}, "PBE0-D3(BJ) against ωB97M-V": {"on_each_member's_sign": {"agree": 4, "disagree": 0}, "on_each_pair's_order": {"agree": 5, "disagree": 0, "too_close_to_tell": 1}, "mean_difference": -9.1, "mean_absolute_difference_as_percent_of_the_mean_size": 9.2, "mean_absolute_difference_in_changes_between_members_as_percent_of_their_mean_size": 10.7}, "r²SCAN-D4 against ωB97M-V": {"on_each_member's_sign": {"agree": 4, "disagree": 0}, "on_each_pair's_order": {"agree": 3, "disagree": 0, "too_close_to_tell": 3}, "mean_difference": -32.8, "mean_absolute_difference_as_percent_of_the_mean_size": 33.2, "mean_absolute_difference_in_changes_between_members_as_percent_of_their_mean_size": 38.9}, "LC-ωPBE-D3(BJ) against ωB97M-V": {"on_each_member's_sign": {"agree": 4, "disagree": 0}, "on_each_pair's_order": {"agree": 6, "disagree": 0}, "mean_difference": 17.5, "mean_absolute_difference_as_percent_of_the_mean_size": 17.8, "mean_absolute_difference_in_changes_between_members_as_percent_of_their_mean_size": 17.1}, "ωB97M-V in C-PCM against ωB97M-V": {"on_each_member's_sign": {"agree": 4, "disagree": 0}, "on_each_pair's_order": {"agree": 6, "disagree": 0}, "mean_difference": 14.0, "mean_absolute_difference_as_percent_of_the_mean_size": 14.2, "mean_absolute_difference_in_changes_between_members_as_percent_of_their_mean_size": 16.3}}}, {"quantity": "the path's highest free energy above the separate reactants at 25 °C, in kJ/mol", "methods_and_checks": ["Each cluster is a free molecule, whose name gives the bond that breaks after a dash, or as atoms 1 and 2 of its SMILES, and one step's rate isn't a film's etch rate. The functionals' values are def2-TZVPD single points by PySCF 2.15.1, in SMD water unless another continuum is named, on B3LYP-D4's structures, which a learned potential proposed, and with B3LYP-D4's vibrations. Any CCSD(T) is Psi4 1.11's DLPNO, with MP2's correction to the basis limit and ωB97M-V's solvation. The separate reactants are the cluster alone, and the etchant with its waters, each at 1 mol/L but for water, which is pure. Every method's barrier is along the path whose top is the lowest found by ωB97M-V, though it may start from a minimum beside that path, and every method's highest free energy is on that same path, which needn't be the lowest by the other methods. These calculations missed their check against measurements. ωB97M-V's barriers are 13 kJ/mol (17%) off on average for molecules in water, and order 49 of 53 clearly different pairs rightly, but its differences are about as far off as the measured ones are large. Against films' etch rates it's 27 kJ/mol (30%) off for Si, Ge and their compounds, and 44 (54%) too low for metals' oxides. It orders only 24 of 35 clear pairs of films rightly, and wrongly makes nitride faster than silica in dilute HF, and Ge slower than Si in H₂O₂.", "In our oxidations by peroxides, ωB97M-V is on average 14 kJ/mol (about 12% of the barrier) above CCSD(T) at 100 highest saddles whose O–O is over 1.7 Å, by up to 49, but on average level with it at 292 shorter ones. So a barrier with a long O–O is probably too high, and its choice between two mechanisms with unlike O–O lengths is unreliable.", "The products' complex is the lowest oxidised form that was found, which may lie further steps beyond the last saddle."], "members": [{"member": "Si(GeH₃)₃–GeH₃", "ωB97M-V": 130.2, "PBE0-D3(BJ)": 118.4, "r²SCAN-D4": 89.2, "LC-ωPBE-D3(BJ)": 152.2, "ωB97M-V in C-PCM": 138.7}, {"member": "Si(OSiH₃)(GeH₃)₂–GeH₃", "ωB97M-V": 98.7, "PBE0-D3(BJ)": 89.9, "r²SCAN-D4": 59.5, "LC-ωPBE-D3(BJ)": 117.8, "ωB97M-V in C-PCM": 115.6}, {"member": "Si(OSiH₃)₂(GeH₃)–GeH₃", "ωB97M-V": 79.4, "PBE0-D3(BJ)": 73.2, "r²SCAN-D4": 55.8, "LC-ωPBE-D3(BJ)": 94.4, "ωB97M-V in C-PCM": 95.6}, {"member": "Si(OSiH₃)₃–GeH₃", "ωB97M-V": 86.4, "PBE0-D3(BJ)": 76.8, "r²SCAN-D4": 59.1, "LC-ωPBE-D3(BJ)": 100.4, "ωB97M-V in C-PCM": 100.9}], "agreement": {"margin": 4.0, "all methods": {"on_each_member's_sign": {"agree": 4, "disagree": 0}, "on_each_pair's_order": {"agree": 3, "disagree": 0, "too_close_to_tell": 3}}, "PBE0-D3(BJ) against ωB97M-V": {"on_each_member's_sign": {"agree": 4, "disagree": 0}, "on_each_pair's_order": {"agree": 5, "disagree": 0, "too_close_to_tell": 1}, "mean_difference": -9.1, "mean_absolute_difference_as_percent_of_the_mean_size": 9.2, "mean_absolute_difference_in_changes_between_members_as_percent_of_their_mean_size": 10.7}, "r²SCAN-D4 against ωB97M-V": {"on_each_member's_sign": {"agree": 4, "disagree": 0}, "on_each_pair's_order": {"agree": 3, "disagree": 0, "too_close_to_tell": 3}, "mean_difference": -32.8, "mean_absolute_difference_as_percent_of_the_mean_size": 33.2, "mean_absolute_difference_in_changes_between_members_as_percent_of_their_mean_size": 38.9}, "LC-ωPBE-D3(BJ) against ωB97M-V": {"on_each_member's_sign": {"agree": 4, "disagree": 0}, "on_each_pair's_order": {"agree": 6, "disagree": 0}, "mean_difference": 17.5, "mean_absolute_difference_as_percent_of_the_mean_size": 17.8, "mean_absolute_difference_in_changes_between_members_as_percent_of_their_mean_size": 17.1}, "ωB97M-V in C-PCM against ωB97M-V": {"on_each_member's_sign": {"agree": 4, "disagree": 0}, "on_each_pair's_order": {"agree": 6, "disagree": 0}, "mean_difference": 14.0, "mean_absolute_difference_as_percent_of_the_mean_size": 14.2, "mean_absolute_difference_in_changes_between_members_as_percent_of_their_mean_size": 16.3}}}, {"quantity": "the free energy of the whole reaction with the neutral reagent, between separate molecules with no explicit water at 25 °C, in kJ/mol", "methods_and_checks": ["Each cluster is a free molecule, whose name gives the bond that breaks after a dash, or as atoms 1 and 2 of its SMILES, and one step's rate isn't a film's etch rate. The functionals' values are def2-TZVPD single points by PySCF 2.15.1, in SMD water unless another continuum is named, on B3LYP-D4's structures, which a learned potential proposed, and with B3LYP-D4's vibrations. Any CCSD(T) is Psi4 1.11's DLPNO, with MP2's correction to the basis limit and ωB97M-V's solvation. The separate reactants are the cluster alone, and the etchant with its waters, each at 1 mol/L but for water, which is pure.", "Against eight measured equilibria, ωB97M-V's net reactions are 28 kJ/mol (109%) too favourable for the four in which HF replaces a borate's OH, and 6 (47%) off on average for the rest."], "members": [{"member": "Si(GeH₃)₃–GeH₃", "ωB97M-V": -402.5, "PBE0-D3(BJ)": -378.5, "r²SCAN-D4": -383.0, "LC-ωPBE-D3(BJ)": -396.5, "CCSD(T)": -405.8, "ωB97M-V in C-PCM": -398.1}, {"member": "Si(OSiH₃)(GeH₃)₂–GeH₃", "ωB97M-V": -450.1, "PBE0-D3(BJ)": -425.1, "r²SCAN-D4": -429.7, "LC-ωPBE-D3(BJ)": -444.5, "CCSD(T)": -452.8, "ωB97M-V in C-PCM": -445.2}, {"member": "Si(OSiH₃)₂(GeH₃)–GeH₃", "ωB97M-V": -476.6, "PBE0-D3(BJ)": -452.0, "r²SCAN-D4": -457.3, "LC-ωPBE-D3(BJ)": -471.2, "CCSD(T)": -478.7, "ωB97M-V in C-PCM": -471.4}, {"member": "Si(OSiH₃)₃–GeH₃", "ωB97M-V": -477.4, "PBE0-D3(BJ)": -454.6, "r²SCAN-D4": -460.5, "LC-ωPBE-D3(BJ)": -471.8, "CCSD(T)": -481.5, "ωB97M-V in C-PCM": -471.9}], "agreement": {"margin": 4.0, "all methods": {"on_each_member's_sign": {"agree": 4, "disagree": 0}, "on_each_pair's_order": {"agree": 5, "disagree": 0, "too_close_to_tell": 1}}, "PBE0-D3(BJ) against ωB97M-V": {"on_each_member's_sign": {"agree": 4, "disagree": 0}, "on_each_pair's_order": {"agree": 5, "disagree": 0, "too_close_to_tell": 1}, "mean_difference": 24.1, "mean_absolute_difference_as_percent_of_the_mean_size": 5.3, "mean_absolute_difference_in_changes_between_members_as_percent_of_their_mean_size": 2.9}, "r²SCAN-D4 against ωB97M-V": {"on_each_member's_sign": {"agree": 4, "disagree": 0}, "on_each_pair's_order": {"agree": 5, "disagree": 0, "too_close_to_tell": 1}, "mean_difference": 19.0, "mean_absolute_difference_as_percent_of_the_mean_size": 4.2, "mean_absolute_difference_in_changes_between_members_as_percent_of_their_mean_size": 4.3}, "LC-ωPBE-D3(BJ) against ωB97M-V": {"on_each_member's_sign": {"agree": 4, "disagree": 0}, "on_each_pair's_order": {"agree": 5, "disagree": 0, "too_close_to_tell": 1}, "mean_difference": 5.65, "mean_absolute_difference_as_percent_of_the_mean_size": 1.3, "mean_absolute_difference_in_changes_between_members_as_percent_of_their_mean_size": 0.7}, "CCSD(T) against ωB97M-V": {"on_each_member's_sign": {"agree": 4, "disagree": 0}, "on_each_pair's_order": {"agree": 5, "disagree": 0, "too_close_to_tell": 1}, "mean_difference": -3.05, "mean_absolute_difference_as_percent_of_the_mean_size": 0.7, "mean_absolute_difference_in_changes_between_members_as_percent_of_their_mean_size": 2.6}, "ωB97M-V in C-PCM against ωB97M-V": {"on_each_member's_sign": {"agree": 4, "disagree": 0}, "on_each_pair's_order": {"agree": 5, "disagree": 0, "too_close_to_tell": 1}, "mean_difference": 5.0, "mean_absolute_difference_as_percent_of_the_mean_size": 1.1, "mean_absolute_difference_in_changes_between_members_as_percent_of_their_mean_size": 1.4}}}]}